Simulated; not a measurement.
{"formula": "CaLa4Pt4", "space_group": "I4/m", "property": "Bader charges", "method": {"name": "r²SCAN, with Bader's analysis of the density", "program": "our DFT code", "known_error": "In our tests on over 100 crystals, our DFT code's and VASP's mean charges of an element differed by 0.01 e in the median, and by about 0.3 e at most, in perchlorates, where our DFT code's match a calculation with all the electrons."}, "notes": ["A Bader charge is not an oxidation state: in a salt it's usually smaller, and in an alloy it also counts how the atoms share the space.", "Our own script averages the atoms' charges, and gives any maximum of the density on a bond between two like atoms of a non-metal or metalloid to those atoms.", "Electrons between the atoms, as in an electride, count as an atom's unless the density has a maximum there.", "The values leave out spin–orbit coupling."], "structure": {"cell": {"a": 9.481, "c": 5.922}, "sites": [["Ca", "2a", 0, 0, 0], ["La", "8h", 0.1874, 0.3952, 0], ["Pt", "8h", 0.1034, 0.7026, 0]], "relaxed_in": "r²SCAN", "starting_structure": "a calculated one from the Alexandria database"}, "values": {"mean_charges_e": {"Ca": 1.29, "La": 1.44, "Pt": -1.77}, "mean_basin_volumes_Å3": {"Ca": 18.8, "La": 25.6, "Pt": 36.3}}, "ground_state": {"method": "r²SCAN", "program": "our DFT code", "energy_above_hull_meV_per_atom": 39, "magnetic_order": "none"}, "run_times": {"this_property": ["Our DFT code, r²SCAN single point with Bader charges (9 atoms, 320 k-points): 38 s on 4 vCPUs (AMD EPYC)."]}}